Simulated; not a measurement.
{"series": "on amorphous SiO₂ with 4.1 OH per nm²: Si(nPr)Cl₃ loses one Cl after another, the first as it arrives from the gas", "what_changes": "the number of ligands already lost", "about": "These values are gathered from the members' own records, and the series may have further members that aren't given here. A pair of members is compared in the methods that have both. The methods disagree on it if two put it in opposite orders, each by more than any stated margin, and it's otherwise too close to tell if one is within that margin. Signs are counted likewise. A percentage is null where the mean size is within the margin. Agreement between methods doesn't show that they're right.", "quantities": [{"quantity": "the barrier from the lowest earlier minimum on the surface to the saddle, in eV", "methods_and_checks": ["Plane-wave PAW DFT on slabs in the DFT code, with no zero-point terms. A learned potential proposed the structures, r²SCAN+rVV10 converged them, and any other method is a single point on those. This sort of step missed our check against measurements. Against 4 measured apparent activation energies, of silanes with silica's OH and of water with Al–CH₃, with zero-point terms added, r²SCAN+rVV10 was off by 0.27 eV on average (31% of their mean size), and too low in 2. On the same structures the error was 0.26 eV (30%) in HSE06-D3(BJ), 0.28 eV (33%) in rev-vdW-DF2, 0.48 eV (56%) in RPBE. Of 5 differences over 0.3 eV between those cases, r²SCAN+rVV10 had the right sign in 3, and was off by 0.45 eV (55%) on average. One reference was measured in supercritical CO₂, and one is our slope through two measured rates. No barrier of a metal precursor, or on a nitride, was checked. As a rough test of energies, one molecule's ligand exchanges in r²SCAN+rVV10 released this share of a whole cycle's measured heat, which includes the film's condensation: 72% for Al₂O₃. RPBE has no dispersion term, so can put a state that dispersion binds, as it does a large adsorbed molecule, far too high. The methods' agreement is therefore also counted without it. A value “on a cluster” is a hybrid's on the slab, corrected to the named method on a cluster that is cut from it, and so isn't independent of that hybrid's."], "members": [{"member": "0", "note": "Its own record lists a doubt. It lies at whichever site of one amorphous patch its own search chose, so a difference from another member can be that of their sites.", "r²SCAN+rVV10": 1.27, "CCSD(T) on a cluster": 1.42, "HSE06-D3(BJ)": 1.42, "rev-vdW-DF2": 1.27, "RPBE": 1.02, "ωB97M-V": 1.38}, {"member": "1", "note": "Its own record lists a doubt. Its first exchange was kept to paired silanols, and so may be at another site than that exchange's own record has. It lies at whichever site of one amorphous patch its own search chose, so a difference from another member can be that of their sites.", "r²SCAN+rVV10": 1.33, "CCSD(T) on a cluster": 1.53, "HSE06-D3(BJ)": 1.47, "rev-vdW-DF2": 1.28, "RPBE": 1.4, "ωB97M-V": 1.48}], "agreement": {"margin": 0.03, "all methods but CCSD(T) on a cluster and RPBE": {"on_each_member's_sign": {"agree": 2, "disagree": 0}, "on_each_pair's_order": {"agree": 0, "disagree": 0, "too_close_to_tell": 1}}, "all methods": {"on_each_member's_sign": {"agree": 2, "disagree": 0}, "on_each_pair's_order": {"agree": 0, "disagree": 0, "too_close_to_tell": 1}}, "HSE06-D3(BJ) against r²SCAN+rVV10": {"on_each_member's_sign": {"agree": 2, "disagree": 0}, "on_each_pair's_order": {"agree": 1, "disagree": 0}, "mean_difference": 0.145, "mean_absolute_difference_as_percent_of_the_mean_size": 11.2, "mean_absolute_difference_in_changes_between_members_as_percent_of_their_mean_size": 16.7}, "rev-vdW-DF2 against r²SCAN+rVV10": {"on_each_member's_sign": {"agree": 2, "disagree": 0}, "on_each_pair's_order": {"agree": 0, "disagree": 0, "too_close_to_tell": 1}, "mean_difference": -0.025, "mean_absolute_difference_as_percent_of_the_mean_size": 1.9, "mean_absolute_difference_in_changes_between_members_as_percent_of_their_mean_size": 83.3}, "ωB97M-V against r²SCAN+rVV10": {"on_each_member's_sign": {"agree": 2, "disagree": 0}, "on_each_pair's_order": {"agree": 1, "disagree": 0}, "mean_difference": 0.13, "mean_absolute_difference_as_percent_of_the_mean_size": 10.0, "mean_absolute_difference_in_changes_between_members_as_percent_of_their_mean_size": 66.7}, "CCSD(T) on a cluster against r²SCAN+rVV10": {"on_each_member's_sign": {"agree": 2, "disagree": 0}, "on_each_pair's_order": {"agree": 1, "disagree": 0}, "mean_difference": 0.175, "mean_absolute_difference_as_percent_of_the_mean_size": 13.5, "mean_absolute_difference_in_changes_between_members_as_percent_of_their_mean_size": 83.3}, "RPBE against r²SCAN+rVV10": {"on_each_member's_sign": {"agree": 2, "disagree": 0}, "on_each_pair's_order": {"agree": 1, "disagree": 0}, "mean_difference": -0.09, "mean_absolute_difference_as_percent_of_the_mean_size": 12.3, "mean_absolute_difference_in_changes_between_members_as_percent_of_their_mean_size": 533.3}}}, {"quantity": "the largest rise on the whole way from the reactants to the products, any desorption included, in eV", "methods_and_checks": ["Plane-wave PAW DFT on slabs in the DFT code, with no zero-point terms. A learned potential proposed the structures, r²SCAN+rVV10 converged them, and any other method is a single point on those. This sort of step missed our check against measurements. Against 4 measured apparent activation energies, of silanes with silica's OH and of water with Al–CH₃, with zero-point terms added, r²SCAN+rVV10 was off by 0.27 eV on average (31% of their mean size), and too low in 2. On the same structures the error was 0.26 eV (30%) in HSE06-D3(BJ), 0.28 eV (33%) in rev-vdW-DF2, 0.48 eV (56%) in RPBE. Of 5 differences over 0.3 eV between those cases, r²SCAN+rVV10 had the right sign in 3, and was off by 0.45 eV (55%) on average. One reference was measured in supercritical CO₂, and one is our slope through two measured rates. No barrier of a metal precursor, or on a nitride, was checked. As a rough test of energies, one molecule's ligand exchanges in r²SCAN+rVV10 released this share of a whole cycle's measured heat, which includes the film's condensation: 72% for Al₂O₃. RPBE has no dispersion term, so can put a state that dispersion binds, as it does a large adsorbed molecule, far too high. The methods' agreement is therefore also counted without it. A value “on a cluster” is a hybrid's on the slab, corrected to the named method on a cluster that is cut from it, and so isn't independent of that hybrid's."], "members": [{"member": "0", "note": "Its own record lists a doubt. It lies at whichever site of one amorphous patch its own search chose, so a difference from another member can be that of their sites.", "r²SCAN+rVV10": 1.27, "CCSD(T) on a cluster": 1.42, "HSE06-D3(BJ)": 1.42, "rev-vdW-DF2": 1.27, "RPBE": 1.44, "ωB97M-V": 1.38}, {"member": "1", "note": "Its own record lists a doubt. Its first exchange was kept to paired silanols, and so may be at another site than that exchange's own record has. It lies at whichever site of one amorphous patch its own search chose, so a difference from another member can be that of their sites.", "r²SCAN+rVV10": 1.33, "CCSD(T) on a cluster": 1.53, "HSE06-D3(BJ)": 1.47, "rev-vdW-DF2": 1.28, "RPBE": 1.4, "ωB97M-V": 1.48}], "agreement": {"margin": 0.03, "all methods but CCSD(T) on a cluster and RPBE": {"on_each_member's_sign": {"agree": 2, "disagree": 0}, "on_each_pair's_order": {"agree": 0, "disagree": 0, "too_close_to_tell": 1}}, "all methods": {"on_each_member's_sign": {"agree": 2, "disagree": 0}, "on_each_pair's_order": {"agree": 0, "disagree": 1}}, "HSE06-D3(BJ) against r²SCAN+rVV10": {"on_each_member's_sign": {"agree": 2, "disagree": 0}, "on_each_pair's_order": {"agree": 1, "disagree": 0}, "mean_difference": 0.145, "mean_absolute_difference_as_percent_of_the_mean_size": 11.2, "mean_absolute_difference_in_changes_between_members_as_percent_of_their_mean_size": 16.7}, "rev-vdW-DF2 against r²SCAN+rVV10": {"on_each_member's_sign": {"agree": 2, "disagree": 0}, "on_each_pair's_order": {"agree": 0, "disagree": 0, "too_close_to_tell": 1}, "mean_difference": -0.025, "mean_absolute_difference_as_percent_of_the_mean_size": 1.9, "mean_absolute_difference_in_changes_between_members_as_percent_of_their_mean_size": 83.3}, "ωB97M-V against r²SCAN+rVV10": {"on_each_member's_sign": {"agree": 2, "disagree": 0}, "on_each_pair's_order": {"agree": 1, "disagree": 0}, "mean_difference": 0.13, "mean_absolute_difference_as_percent_of_the_mean_size": 10.0, "mean_absolute_difference_in_changes_between_members_as_percent_of_their_mean_size": 66.7}, "CCSD(T) on a cluster against r²SCAN+rVV10": {"on_each_member's_sign": {"agree": 2, "disagree": 0}, "on_each_pair's_order": {"agree": 1, "disagree": 0}, "mean_difference": 0.175, "mean_absolute_difference_as_percent_of_the_mean_size": 13.5, "mean_absolute_difference_in_changes_between_members_as_percent_of_their_mean_size": 83.3}, "RPBE against r²SCAN+rVV10": {"on_each_member's_sign": {"agree": 2, "disagree": 0}, "on_each_pair's_order": {"agree": 0, "disagree": 1}, "mean_difference": 0.12, "mean_absolute_difference_as_percent_of_the_mean_size": 9.2, "mean_absolute_difference_in_changes_between_members_as_percent_of_their_mean_size": 166.7}}}, {"quantity": "the reaction energy, in eV", "methods_and_checks": ["Plane-wave PAW DFT on slabs in the DFT code, with no zero-point terms. A learned potential proposed the structures, r²SCAN+rVV10 converged them, and any other method is a single point on those. This sort of step missed our check against measurements. Against 4 measured apparent activation energies, of silanes with silica's OH and of water with Al–CH₃, with zero-point terms added, r²SCAN+rVV10 was off by 0.27 eV on average (31% of their mean size), and too low in 2. On the same structures the error was 0.26 eV (30%) in HSE06-D3(BJ), 0.28 eV (33%) in rev-vdW-DF2, 0.48 eV (56%) in RPBE. Of 5 differences over 0.3 eV between those cases, r²SCAN+rVV10 had the right sign in 3, and was off by 0.45 eV (55%) on average. One reference was measured in supercritical CO₂, and one is our slope through two measured rates. No barrier of a metal precursor, or on a nitride, was checked. As a rough test of energies, one molecule's ligand exchanges in r²SCAN+rVV10 released this share of a whole cycle's measured heat, which includes the film's condensation: 72% for Al₂O₃. RPBE has no dispersion term, so can put a state that dispersion binds, as it does a large adsorbed molecule, far too high. The methods' agreement is therefore also counted without it. A value “on a cluster” is a hybrid's on the slab, corrected to the named method on a cluster that is cut from it, and so isn't independent of that hybrid's."], "members": [{"member": "0", "note": "Its own record lists a doubt. It lies at whichever site of one amorphous patch its own search chose, so a difference from another member can be that of their sites.", "r²SCAN+rVV10": -0.7, "HSE06-D3(BJ)": -0.81, "rev-vdW-DF2": -0.65, "RPBE": -0.02, "ωB97M-V": -0.76}, {"member": "1", "note": "Its own record lists a doubt. Its first exchange was kept to paired silanols, and so may be at another site than that exchange's own record has. It lies at whichever site of one amorphous patch its own search chose, so a difference from another member can be that of their sites.", "r²SCAN+rVV10": 0.58, "CCSD(T) on a cluster": 0.48, "HSE06-D3(BJ)": 0.67, "rev-vdW-DF2": 0.56, "RPBE": 0.21, "ωB97M-V": 0.54}], "agreement": {"margin": 0.03, "all methods but RPBE and CCSD(T) on a cluster": {"on_each_member's_sign": {"agree": 2, "disagree": 0}, "on_each_pair's_order": {"agree": 1, "disagree": 0}}, "all methods": {"on_each_member's_sign": {"agree": 1, "disagree": 0, "too_close_to_tell": 1}, "on_each_pair's_order": {"agree": 1, "disagree": 0}}, "HSE06-D3(BJ) against r²SCAN+rVV10": {"on_each_member's_sign": {"agree": 2, "disagree": 0}, "on_each_pair's_order": {"agree": 1, "disagree": 0}, "mean_difference": -0.01, "mean_absolute_difference_as_percent_of_the_mean_size": 15.6, "mean_absolute_difference_in_changes_between_members_as_percent_of_their_mean_size": 15.6}, "rev-vdW-DF2 against r²SCAN+rVV10": {"on_each_member's_sign": {"agree": 2, "disagree": 0}, "on_each_pair's_order": {"agree": 1, "disagree": 0}, "mean_difference": 0.015, "mean_absolute_difference_as_percent_of_the_mean_size": 5.5, "mean_absolute_difference_in_changes_between_members_as_percent_of_their_mean_size": 5.5}, "ωB97M-V against r²SCAN+rVV10": {"on_each_member's_sign": {"agree": 2, "disagree": 0}, "on_each_pair's_order": {"agree": 1, "disagree": 0}, "mean_difference": -0.05, "mean_absolute_difference_as_percent_of_the_mean_size": 7.8, "mean_absolute_difference_in_changes_between_members_as_percent_of_their_mean_size": 1.6}, "RPBE against r²SCAN+rVV10": {"on_each_member's_sign": {"agree": 1, "disagree": 0, "too_close_to_tell": 1}, "on_each_pair's_order": {"agree": 1, "disagree": 0}, "mean_difference": 0.155, "mean_absolute_difference_as_percent_of_the_mean_size": 82.0, "mean_absolute_difference_in_changes_between_members_as_percent_of_their_mean_size": 82.0}}}]}